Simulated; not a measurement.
{"formula": "Ho3ReO7", "space_group": "C222_1", "property": "Bader charges", "method": {"name": "r²SCAN, with Bader's analysis of the density", "program": "our DFT code", "known_error": "In our tests on ten compounds of lanthanides with 4f in the core, our DFT code's charge on the lanthanide was 0.03 to 0.08 e higher than VASP's, and no other element's differed by more."}, "notes": ["Sites are numbered by element in the order of the structure's list, and are given only where an element's atoms differ by 0.05 e or more.", "A Bader charge is not an oxidation state: in a salt it's usually smaller, and in an alloy it also counts how the atoms share the space.", "Our own script averages the atoms' charges, and gives any maximum of the density on a bond between two like atoms of a non-metal or metalloid to those atoms.", "The values leave out spin–orbit coupling.", "The remaining notes are on the crystal's structure and ground state.", "Ho is calculated as trivalent, with its 4f electrons held in the core, so their moment and levels are left out. Its PAW file is pslibrary's, regenerated with an added f projector that was set by agreement with VASP.", "r²SCAN can choose the wrong magnetic order, or give one to a crystal that really has none."], "caution": "The crystal's structure or ground state is in some doubt; see the notes after the results.", "values": {"mean_charges_e": {"Ho": 2.21, "Re": 2.59, "O": -1.32}, "charges_of_unlike_sites_e": {"O1": -1.45, "O2": -1.24, "O3": -1.42, "O4": -1.24, "O5": -1.32}, "mean_basin_volumes_Å3": {"Ho": 13.0, "Re": 10.7, "O": 13.2}}, "structure": {"cell": {"a": 7.448, "b": 10.408, "c": 7.343}, "sites": [["Ho", "4a", 0.04, 0, 0], ["Ho", "8c", 0.2315, 0.2679, 0.7575], ["Re", "4a", 0.5023, 0, 0], ["O", "4b", 0, 0.1303, 0.25], ["O", "4b", 0, 0.5754, 0.25], ["O", "4b", 0, 0.8634, 0.25], ["O", "8c", 0.1749, 0.3698, 0.0392], ["O", "8c", 0.2041, 0.3777, 0.4761]], "relaxed_in": "r²SCAN", "starting_structure": "a calculated one from the Materials Project"}, "ground_state": {"method": "r²SCAN", "program": "our DFT code", "energy_above_hull_meV_per_atom": 27, "magnetic_order_without_4f_moments": "antiferromagnetic"}, "notes_on_the_results": {"notes": ["The remaining notes are on the crystal's structure and ground state.", "Without a U, the gap in r²SCAN of a compound with moments on an open d shell can be several times too narrow.", "The ground state leaves out spin–orbit coupling, which is strong on Re, and can change or remove the moments, and with them the order and any gap."]}, "run_times": {"this_property": ["Our DFT code, r²SCAN single point with Bader charges (22 atoms, 128 k-points, spin-polarised): 56 s on 16 vCPUs (AMD EPYC)."]}}